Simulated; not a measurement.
{"film": "amorphous TiO₂", "guest": "Sn", "charge": "+4", "method": "Plane-wave PAW DFT in our DFT code, at Γ, in fixed periodic cells with one added atom of the guest. Many starts were proposed by a learned potential, and r²SCAN found every structure here, with a cutoff of 330 eV, coarse grids and a held total spin. Energies are single points at those structures, with a free spin and the program's search for lower electronic states, in r²SCAN, r²SCAN+rVV10 and PBEsol at 570 eV, and in HSE06 and DD-PBE0 at 510 eV. (The cutoffs are smooth, and the program's warnings quote their upper ends, 10% higher.) Another method may prefer another site, spin or path than r²SCAN's. DD-PBE0 is PBE0 with 1/ε∞ of exact exchange, here 0.18. A full shell with a wide gap was tested for a magnetic state only in r²SCAN. There is no spin–orbit coupling, and no thermal or zero-point term. A cell's highest filled and lowest empty Kohn–Sham levels are given where they lie at the guest, shifted for its images, which can put them outside the gap.", "cells": "The film is modelled by 6 periodic cells, with no surface, which were chosen from 8 for a low energy and a wide gap. First the learned potential PET-MAD-S 1.6 quenched them from the melt at a median rate of about 50 K/ps, with springs to keep hot anions from pairing. r²SCAN, in an earlier build of our DFT code, then aged each by keeping whichever of over 100 local disturbances lowered it, and r²SCAN+rVV10 relaxed it to zero stress. This record uses 3 of them.", "check_against_measurements": "This film and charge haven't been checked. In the method's main check, which it missed, singly charged ions' barriers in SiO₂ and As₂Se₃ were about a quarter too low. Six looser comparisons were from 56% too low to 31% too high, and four disputed or doubtful measurements were missed by factors of 2 to 9.", "known_errors": "Cells' barriers scatter by a median 21% of their mean. A missed chain leaves a barrier too high, and a missed site too low. Searched twice as hard from another seed, 11 barriers under 2.8 eV moved by a mean of 7% (37% at worst). Higher ones are usually too high: 11 moved by a mean of 12% (39% at worst), mostly downwards. The RPA, at r²SCAN's structures, differed from 113 full shells' barriers by a mean of 4%, and VASP's r²SCAN from 14 barriers by 1%. In cells four times as large, 9 barriers at charge +1 moved by a mean of 1.4%, and 3 other saddles weren't found again. Real films have rarer and deeper traps, and other defects, than a few small cells do.", "film_alone": {"atoms_in_a_cell": {"O": 72, "Ti": 36}, "density_g_per_cm3": 3.83, "r²SCAN_permittivity_at_Γ_as_a_median_of_three_cells": {"static": 33.0, "optical": 5.44}, "gap_at_Γ_eV": {"r²SCAN": 3.01, "r²SCAN+rVV10": 3.01, "PBEsol": 2.63, "HSE06": 4.2, "DD-PBE0": 4.3}}, "definitions": "A cell's barrier is the highest top on the lowest chain of hops found that takes the guest from its lowest site to a site at least 10 Å away, and counts from the lowest site. The search, in r²SCAN, pulled the guest from the low sites in many directions, ran elastic bands between some of them, converged the saddles that mattered, and relaxed to both sides of each. The other methods were run only at the first site and r²SCAN's one or two highest tops, so they can miss their own highest. It's that atom's own barrier, with no field and no other defect. The charge is the whole cell's, and the barrier has no correction for its images. The film's strain energy is that of its atoms as they stand, with the guest taken away, over the untouched film. Its lasting change compares the last site with the first, each emptied and relaxed. Two of the film's atoms count as bonded up to 0.33 Å over their covalent radii's sum, unless both are Si, Ge, B or P and they share two or more N, O or C neighbours. A bond is listed as broken or made only if their distance also changes by over 0.5 Å, and a metal's contacts with metals, Si or Ge aren't listed.", "this_charge's_mean_energy_over_the_stablest_at_mid-gap_eV": {"r²SCAN": 0.0, "HSE06": 0.0}, "mean_barrier_eV": {"r²SCAN": 3.22, "r²SCAN+rVV10": 3.22, "PBEsol": 2.89, "HSE06": 3.21, "DD-PBE0": 3.2}, "methods_spread_percent_of_r²SCAN's": 10, "methods_agree_on_the_cells'_order": true, "rates": {"about": "log₁₀ of the rate a second of such a move, from each method's mean barrier, with an assumed prefactor of 10¹³ a second, no field, and the film and the charge unchanged. An error of 0.2 eV is 1.5 powers of ten at 400 °C.", "100 °C": {"r²SCAN": -30.5, "r²SCAN+rVV10": -30.5, "PBEsol": -26.0, "HSE06": -30.4, "DD-PBE0": -30.2, "r²SCAN's_slowest_and_fastest_cells": [-36.6, -25.1]}, "400 °C": {"r²SCAN": -11.1, "r²SCAN+rVV10": -11.1, "PBEsol": -8.6, "HSE06": -11.0, "DD-PBE0": -11.0, "r²SCAN's_slowest_and_fastest_cells": [-14.5, -8.1]}}, "by_cell": {"cell 1": {"search": "5 paths that a learned potential proposed, 302 pulls and 16 bands met 165 sites and 37 converged saddles, in 13,219 force calls, of which the last 5,364 gained little or nothing.", "barrier_eV": {"r²SCAN": 2.82, "r²SCAN+rVV10": 2.85, "PBEsol": 2.6, "HSE06": 2.69, "DD-PBE0": 2.71}, "r²SCAN": {"lowest_site": {"film's_bonds_changed": {"broken": {"Ti–O": 10}, "made": {"Ti–O": 14}}, "neighbours_Å": "O 2.01, O 2.02, O 2.05, O 2.06, O 2.13, O 2.24", "guest's_Bader_charge_e": 2.6, "cell's_moment_μB": 0, "film's_strain_energy_eV": 6.53, "atoms_within_3.6_Å_of_the_guest_xyz": "O -0.10 1.79 -0.89; O -1.96 0.20 0.44; O 0.02 0.54 1.98; O 1.26 -0.45 -1.56; O 0.25 -2.09 0.30; O 2.10 -0.19 0.76; Ti 2.38 -1.80 -0.30; O -0.73 -1.89 -2.36; Ti -1.75 0.86 2.49; O -1.81 -1.59 2.23; Ti 1.80 0.07 2.84; O 2.36 2.40 -0.08; Ti 0.91 3.34 -0.55; Ti -0.40 -2.69 2.25; Ti 0.94 -1.57 -3.02; O -2.76 1.58 -1.58; Ti -1.37 2.40 -2.30"}, "highest_top": {"distance_from_the_lowest_site_Å": 5.7, "film's_bonds_changed_since_then": {"broken": {"Ti–O": 19}, "made": {"Ti–O": 16}}, "neighbours_Å": "O 1.97, O 2.01, O 2.02, O 2.05, O 2.19, O 2.55", "guest's_Bader_charge_e": 2.52, "cell's_moment_μB": 0, "film's_strain_energy_eV": 8.01, "atoms_within_3.6_Å_of_the_guest_xyz": "O 0.68 -0.64 1.73; O -0.74 0.21 -1.86; O 0.29 2.00 0.17; O -0.65 -1.93 -0.17; O 2.01 -0.47 -0.75; O -2.46 -0.10 0.64; Ti 0.72 -2.43 1.24; Ti -0.63 2.09 -1.84; Ti 1.40 2.13 1.75; O -2.19 2.21 -0.72; Ti -1.01 -1.78 -2.49; Ti -2.71 -1.86 0.21; O 2.86 1.39 0.92; O 1.16 1.99 -2.39; O 0.82 -2.20 -2.40; O -0.11 1.93 2.90"}, "hops": [{"top_eV": 0.89, "top_is": "the highest point of a pull or a band, as no saddle converged", "neighbours_at_the_top_Å": "O 1.93, O 2.04, O 2.07, O 2.08, O 2.18, O 2.22", "next_site_eV": 0.36, "neighbours_there_Å": "O 1.98, O 2.03, O 2.06, O 2.09, O 2.21, O 2.23", "guest_moves_Å": 0.2, "film's_largest_move_Å": 1.7, "lesser_sites_passed": 2}, {"top_eV": 1.74, "neighbours_at_the_top_Å": "O 2.01, O 2.02, O 2.02, O 2.03, O 2.48", "next_site_eV": 1.05, "neighbours_there_Å": "O 1.96, O 1.99, O 1.99, O 2.06, O 2.10", "guest_moves_Å": 2.7, "film's_largest_move_Å": 1.3, "lesser_sites_passed": 2}, {"top_eV": 2.82, "neighbours_at_the_top_Å": "O 1.97, O 2.01, O 2.02, O 2.05, O 2.19, O 2.55", "next_site_eV": 0.66, "neighbours_there_Å": "O 2.00, O 2.05, O 2.07, O 2.14, O 2.15, O 2.19, O 2.42", "guest_moves_Å": 4.5, "film's_largest_move_Å": 0.4, "lesser_sites_passed": 4}, {"top_eV": 1.06, "neighbours_at_the_top_Å": "O 1.97, O 1.99, O 2.05, O 2.10, O 2.41, O 2.61", "next_site_eV": 0.43, "neighbours_there_Å": "O 1.97, O 1.99, O 1.99, O 1.99", "guest_moves_Å": 1.9, "film's_largest_move_Å": 1.2, "lesser_sites_passed": 3}, {"top_eV": 1.22, "neighbours_at_the_top_Å": "O 2.01, O 2.01, O 2.03, O 2.09, O 2.10", "next_site_eV": 0.32, "neighbours_there_Å": "O 2.04, O 2.06, O 2.06, O 2.06, O 2.08, O 2.14", "guest_moves_Å": 1.5, "film's_largest_move_Å": 1.4, "lesser_sites_passed": 2}, {"top_eV": 1.73, "neighbours_at_the_top_Å": "O 1.99, O 1.99, O 2.00, O 2.10, O 2.26, O 2.48", "next_site_eV": 1.56, "neighbours_there_Å": "O 1.98, O 2.00, O 2.02, O 2.04, O 2.09", "guest_moves_Å": 1.8, "film's_largest_move_Å": 0.9, "lesser_sites_passed": 2}], "film's_bonds_changed_at_the_end": {"broken": {"Ti–O": 15}, "made": {"Ti–O": 11}}, "lasting_change_in_the_film_eV": -1.45}}, "cell 2": {"search": "4 paths that a learned potential proposed, 255 pulls and 14 bands met 133 sites and 26 converged saddles, in 10,686 force calls, of which the last 4,957 gained little or nothing.", "barrier_eV": {"r²SCAN": 3.17, "r²SCAN+rVV10": 3.14, "PBEsol": 2.86, "HSE06": 3.34, "DD-PBE0": 3.23}, "r²SCAN": {"lowest_site": {"film's_bonds_changed": "none", "neighbours_Å": "O 2.01, O 2.03, O 2.08, O 2.13, O 2.14, O 2.16", "guest's_Bader_charge_e": 2.59, "cell's_moment_μB": 0, "film's_strain_energy_eV": 5.49, "atoms_within_3.6_Å_of_the_guest_xyz": "O -0.55 -0.64 -1.83; O 0.49 0.81 1.80; O 1.07 -1.77 0.22; O -0.23 2.08 -0.41; O -1.61 -0.69 1.23; O 1.67 0.28 -1.34; O 2.89 0.10 0.72; Ti -0.18 2.88 1.29; Ti 2.85 -1.23 -0.67; Ti 1.05 -0.52 -2.97; O -1.36 -2.81 -0.66; Ti -1.59 0.41 2.88; O -1.87 2.06 1.83; Ti 2.31 0.49 2.46; O -1.99 1.40 -2.42; Ti 0.34 -3.43 0.23; Ti -0.48 2.51 -2.33"}, "highest_top": {"distance_from_the_lowest_site_Å": 3.5, "film's_bonds_changed_since_then": {"broken": {"Ti–O": 7}, "made": {"Ti–O": 9}}, "neighbours_Å": "O 1.94, O 1.98, O 2.06, O 2.22, O 2.34", "guest's_Bader_charge_e": 2.51, "cell's_moment_μB": 0, "lowest_empty_level": {"over_the_film's_valence_edge_eV": 2.02, "share_on_the_guest": 0.28}, "film's_strain_energy_eV": 7.29, "atoms_within_3.6_Å_of_the_guest_xyz": "O 1.25 -1.16 0.94; O -0.80 1.76 0.43; O -1.75 -0.41 1.02; O 1.69 -0.11 -1.44; O 1.55 1.74 0.24; O -0.49 -1.72 -2.03; Ti 3.13 -0.64 0.02; Ti -2.50 1.65 1.20; Ti 1.13 -3.08 0.75; Ti 0.47 3.11 1.31; Ti 1.44 -1.70 -2.63; O 2.27 -2.50 -0.73; Ti 2.34 1.74 -1.84; O 0.62 2.17 -2.67"}, "hops": [{"top_eV": 2.31, "neighbours_at_the_top_Å": "O 1.99, O 2.01, O 2.10, O 2.15, O 2.22, O 2.62", "next_site_eV": 1.44, "neighbours_there_Å": "O 1.99, O 2.05, O 2.06, O 2.07, O 2.15", "guest_moves_Å": 1.5, "film's_largest_move_Å": 1.4, "lesser_sites_passed": 4}, {"top_eV": 3.17, "neighbours_at_the_top_Å": "O 1.94, O 1.98, O 2.06, O 2.22, O 2.34", "next_site_eV": 1.38, "neighbours_there_Å": "O 1.94, O 2.00, O 2.05, O 2.08, O 2.08", "guest_moves_Å": 2.9, "film's_largest_move_Å": 1.3, "lesser_sites_passed": 2}, {"top_eV": 2.98, "neighbours_at_the_top_Å": "O 1.96, O 1.96, O 1.99, O 2.12, O 2.13", "next_site_eV": 0.56, "neighbours_there_Å": "O 2.04, O 2.09, O 2.09, O 2.10, O 2.14, O 2.14", "guest_moves_Å": 3.4, "film's_largest_move_Å": 1.5, "lesser_sites_passed": 2}, {"top_eV": 2.77, "neighbours_at_the_top_Å": "O 1.93, O 1.94, O 1.97, O 1.98", "next_site_eV": 2.33, "neighbours_there_Å": "O 1.97, O 2.02, O 2.02, O 2.03, O 2.22", "guest_moves_Å": 3.6, "film's_largest_move_Å": 0.8, "lesser_sites_passed": 3}, {"top_eV": 2.63, "neighbours_at_the_top_Å": "O 1.98, O 1.99, O 2.03, O 2.10, O 2.60", "next_site_eV": 1.96, "neighbours_there_Å": "O 2.00, O 2.02, O 2.06, O 2.12, O 2.14", "guest_moves_Å": 1.0, "film's_largest_move_Å": 1.1}, {"top_eV": 2.98, "neighbours_at_the_top_Å": "O 2.00, O 2.01, O 2.06, O 2.11, O 2.54", "next_site_eV": 2.72, "neighbours_there_Å": "O 2.00, O 2.00, O 2.02, O 2.08, O 2.08", "guest_moves_Å": 1.3, "film's_largest_move_Å": 1.1, "lesser_sites_passed": 1}], "film's_bonds_changed_at_the_end": {"broken": {"Ti–O": 4}, "made": {"Ti–O": 1}}, "lasting_change_in_the_film_eV": 0.0}}, "cell 3": {"search": "20 paths that a learned potential proposed, 1172 pulls and 33 bands met 542 sites and 159 converged saddles, in 53,910 force calls, of which the last 4,496 gained little or nothing. It had gone on from a lower site that was found after it first ended.", "barrier_eV": {"r²SCAN": 3.67, "r²SCAN+rVV10": 3.68, "PBEsol": 3.21, "HSE06": 3.61, "DD-PBE0": 3.65}, "r²SCAN": {"lowest_site": {"film's_bonds_changed": {"broken": {"Ti–O": 49}, "made": {"Ti–O": 52}}, "neighbours_Å": "O 2.00, O 2.00, O 2.05, O 2.07, O 2.10", "guest's_Bader_charge_e": 2.57, "cell's_moment_μB": 0, "film's_strain_energy_eV": 5.09, "atoms_within_3.6_Å_of_the_guest_xyz": "O 1.41 -0.34 1.37; O -0.46 -1.94 0.14; O 0.93 1.66 -0.76; O -1.36 1.49 0.44; O -1.02 0.46 -1.78; O 2.41 -1.36 -0.86; Ti -1.01 2.52 -1.18; O -0.40 -1.47 2.73; O -1.38 0.70 2.94; Ti 2.35 -2.12 1.14; O -2.58 -1.71 -1.39; O -3.17 -0.39 1.52; Ti -1.21 -3.05 -1.37; Ti 0.90 -0.21 3.44; Ti 2.56 2.37 -0.82"}, "highest_top": {"distance_from_the_lowest_site_Å": 4.6, "film's_bonds_changed_since_then": {"broken": {"Ti–O": 9}, "made": {"Ti–O": 12}}, "neighbours_Å": "O 1.92, O 2.00, O 2.05, O 2.06, O 2.12", "guest's_Bader_charge_e": 2.53, "cell's_moment_μB": 0, "film's_strain_energy_eV": 7.5, "atoms_within_3.6_Å_of_the_guest_xyz": "O -1.89 -0.08 0.33; O 1.94 -0.47 -0.08; O 0.72 0.83 1.73; O -0.26 -2.05 0.00; O 0.32 0.15 -2.09; Ti 2.50 1.11 0.74; Ti -2.26 -2.11 -0.31; Ti 1.31 -2.77 -0.63; O 2.33 1.68 -1.30; O -0.24 2.96 -1.13; Ti 2.35 0.13 -2.22; O 1.74 -1.71 2.19; Ti -2.73 0.68 1.87; O 2.05 -1.83 -2.00; O 1.79 2.86 0.75; O -1.65 -1.98 -2.36; O -2.14 2.55 1.10"}, "hops": [{"top_eV": 1.21, "top_is": "the highest point of a pull or a band, as no saddle converged", "neighbours_at_the_top_Å": "O 1.99, O 2.01, O 2.02, O 2.04, O 2.05", "next_site_eV": 0.8, "neighbours_there_Å": "O 2.00, O 2.02, O 2.04, O 2.05, O 2.11", "guest_moves_Å": 2.4, "film's_largest_move_Å": 1.7, "lesser_sites_passed": 1}, {"top_eV": 3.67, "neighbours_at_the_top_Å": "O 1.92, O 2.00, O 2.05, O 2.06, O 2.12", "next_site_eV": 1.51, "neighbours_there_Å": "O 1.99, O 2.01, O 2.01, O 2.05, O 2.12", "guest_moves_Å": 4.8, "film's_largest_move_Å": 1.4, "lesser_sites_passed": 4}, {"top_eV": 2.49, "neighbours_at_the_top_Å": "O 1.99, O 2.02, O 2.02, O 2.11, O 2.13, O 2.41", "next_site_eV": 2.1, "neighbours_there_Å": "O 1.97, O 1.97, O 2.00, O 2.04, O 2.08", "guest_moves_Å": 2.8, "film's_largest_move_Å": 2.0, "lesser_sites_passed": 4}, {"top_eV": 2.99, "top_is": "the highest point of a pull or a band, as no saddle converged", "neighbours_at_the_top_Å": "O 1.93, O 1.94, O 1.99, O 2.15, O 2.32, O 2.49", "next_site_eV": 0.9, "neighbours_there_Å": "O 1.99, O 2.02, O 2.02, O 2.02, O 2.09, O 2.38", "guest_moves_Å": 0.7, "film's_largest_move_Å": 1.2, "lesser_sites_passed": 1}, {"top_eV": 2.56, "neighbours_at_the_top_Å": "O 1.92, O 1.98, O 2.01, O 2.09, O 2.14, O 2.63", "next_site_eV": 2.21, "neighbours_there_Å": "O 1.92, O 1.98, O 2.04, O 2.05, O 2.08", "guest_moves_Å": 1.8, "film's_largest_move_Å": 1.2}, {"top_eV": 2.57, "neighbours_at_the_top_Å": "O 1.92, O 1.94, O 1.98, O 2.02, O 2.65", "next_site_eV": 1.47, "neighbours_there_Å": "O 1.97, O 1.98, O 2.02, O 2.05, O 2.06", "guest_moves_Å": 1.5, "film's_largest_move_Å": 0.7}], "film's_bonds_changed_at_the_end": {"broken": {"Ti–O": 9}, "made": {"Ti–O": 9}}, "lasting_change_in_the_film_eV": -0.15}}}, "doubts": ["Some of these results are doubtful; see the notes after them."], "notes_on_the_results": {"doubts": ["In cell 2 the guest leaves the film damaged, so a lower way probably exists, which may be a collective one."]}, "run_times": ["further relaxations at one charge, in r²SCAN at the searches' cutoff, in our DFT code, 3 runs (109 atoms): 1,150 to 3,344 s each on 8 vCPUs (AMD EPYC, Intel Xeon).", "a stretch of the search for hops, in r²SCAN at the searches' cutoff, in our DFT code, 11 runs (109 atoms): 2,128 to 7,843 s each on 16 vCPUs (AMD EPYC, Intel Xeon, Intel Xeon 6975P-C, Intel Xeon Platinum 8259CL).", "searches for saddles and their ends with a learned potential, and not DFT, 8 runs (109 atoms): 442 to 1,123 s each on one shared H100.", "saddles from proposed paths, in r²SCAN at the searches' cutoff, in our DFT code, 3 runs (109 atoms): 1,337 to 4,882 s each on 8 vCPUs (AMD EPYC, Intel Xeon).", "bands that could complete a lower chain, in r²SCAN at the searches' cutoff, in our DFT code, 4 runs (109 atoms): 32 to 63 s each on one H100.", "single points in r²SCAN, with the search for lower states, in our DFT code, 13 runs (108 to 109 atoms): 84 to 637 s each on 8 vCPUs (AMD EPYC 9755).", "single points in r²SCAN, then r²SCAN+rVV10, then PBEsol, with the search for lower states, in our DFT code, 7 runs (109 atoms): 121 to 220 s each on 8 vCPUs (AMD EPYC, AMD EPYC 9755, Intel Xeon).", "single points in HSE06, then DD-PBE0, with the search for lower states, in our DFT code, 7 runs (109 atoms): 15 to 30 s each on one H100.", "relaxations of the film with the guest taken out, in r²SCAN at the searches' cutoff, in our DFT code, 4 runs (108 atoms): 232 to 534 s each on 4 vCPUs (AMD EPYC 9755).", "a stretch of the search for hops, in r²SCAN at the searches' cutoff, in our DFT code, 4 runs (109 atoms): 311 to 1,967 s each on one H100.", "saddles from proposed paths, in r²SCAN at the searches' cutoff, in our DFT code (109 atoms): 287 s on one H100."]}